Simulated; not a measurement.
{"what": "the O 1s XPS line, atom by atom", "series": ["the O 1s line in this stack, by the atom's bonds and depth, with typical atoms of the commonest and the most unlike bondings", "the core lines of orthorhombic Hf₀.₅Zr₀.₅O₂ between electrodes, by the electrode", "the O 1s line of O in each bonding at an interface, from that of the orthorhombic Hf₀.₅Zr₀.₅O₂ there, by the stack"], "stack": "orthorhombic Hf₀.₅Zr₀.₅O₂ between TiN(111) electrodes", "model": "The clean cell has 356 atoms and an area of 160 Å², with sides of 15.2 and 10.5 Å. It repeats the electrode and the oxide with no vacuum, so it's a shorted capacitor with two interfaces, whose outer planes of metal are 17.9 Å apart. The electrode is 7 atomic planes of rock-salt TiN(111), ending in Ti. It's strained by +1.6% and +1.3% in the plane, to fit the oxide, which has r²SCAN's lattice. The oxide has its exact formula, with no further oxygen for the electrode. Its interior is polarised across the layers, from interface 2 towards interface 1, and its planes of Hf and Zr alternate. From interface 1 to 2, its planes of 12 cations have 12, 24, 24, 24, 24, 24 and 12 O atoms before, between and after them. The learned potential PET-MAD annealed its faces from 2200 K, with springs that kept the electrode whole and the layers from mixing. r²SCAN took the lowest of 3 such stacks, tried 28 local disturbances on it (none of the last round lowered it by over 0.06 eV), and relaxed its atoms and period. It is one model, and a real interface has many structures.", "method": "XPS binding energies by ΔSCF in VASP 6.6.1, with plane waves to 420 eV and PAW potentials, in the meta-GGA r²SCAN, the meta-GGA LAK and the GGA PBEsol, each self-consistent. A binding energy is the total energy with one core electron taken from one atom, less the ground state's, with the atoms held. The valence electrons relax about the hole. The hole is spherical and has no spin, and the other core electrons are frozen, so there are no multiplets, spin–orbit splittings, satellites or widths. The structures were relaxed beforehand in our DFT code's r²SCAN. The runs have the one k-point (¼, ¼, 0), 0.2 eV of Gaussian smearing and no spin. The electron goes to the Fermi level, so the cell stays neutral. The hole's periodic images are removed by this study's own model of a Gaussian charge between grounded plates, with the oxide's calculated optical permittivity. The metal's electrons screen the hole, partly on its own atom, whose gain is counted in the bands within about 1 eV of the Fermi level. Holes are made only in the metal and within about 5.5 Å of it, since in so small a cell a further one and its images can pull the oxide's conduction band down to the Fermi level. The PAW files are Hf_sv_GW, N, O, Ti_sv and Zr_sv. Where mixing didn't settle, a run went on by direct minimisation, and any error from FEXCP is that first try's.", "known_errors": "Against measurements, this study's HSE06 values (r²SCAN's at metals) were off on average by 0.32 eV (28.4%) in 55 shifts of atoms at interfaces or defects (with the right sign in 50 of the 51 of 0.3 eV or more), 0.33 eV (12.1%) in 16 shifts between layers (with the right sign in 16 of the 16 of 0.3 eV or more) and 0.42 eV (42% of a typical shift of 1 eV) in 38 lines counted from another element's or from a metal's Fermi level. Our marks are 25% with nine right signs in ten for each of the first two groups, and 0.5 eV for the third. By those, the first misses. Without GeO₂'s values, whose miss led us to change Ge's PAW file, the first group was 0.29 eV (26.6%) off, and the first misses. 49 more measured values have no calculated one. A measured peak's assignment to a bonding is itself often inferred, and some were measured on another shell, as Ga's and Ge's 3d. Of the shifts in the first two groups, O's 12 were 0.50 eV (32.1%) off. As a test of the frozen core, HSE06's shifts between gas molecules were set against all-electron ΔSCF in PySCF: O 1s was, on average over 15 shifts, 0.02 eV (1%) off. The oxide's binding energies include this model's interface dipole, and are probably too high: against 18 measurements, such stacks' barriers for electrons in our DFT code's HSE06 were 0.8 eV off on average (25%) with oxidised interfaces and 1.3 eV (42%) with stoichiometric ones, mostly too low. In r²SCAN, in two stacks on Ru, a 4 × 4 mesh of k-points lowered the metal's line by 0.12 to 0.13 eV, which can be most of a metal atom's shift, and six of the oxide's by up to 0.06 eV (6% of a shift of 1 eV). In four stacks, twice the area moved eight of the oxide's lines by −0.07 to +0.12 eV. It raised most those whose hole draws part of an electron into the oxide, as happens where the barrier is low. ", "notes": ["No value is given where the hole and its periodic images pull an empty level of the oxide down to the Fermi level, and so draw electrons from the metal, which sudden photoemission need not do. That is so in r²SCAN, LAK and PBEsol for O173.", "With spin, our DFT code's r²SCAN gives some of the clean stack's atoms moments of up to 0.3 μB, which these runs lack."], "conventions": "A shift is positive where the binding energy is higher, and counts from a layer's mean line in the clean stack: O 1s from that of the orthorhombic Hf₀.₅Zr₀.₅O₂. A mean line is that of the layer's regular inner atoms, with their mean initial state and the mean screening of up to three of them. In the oxide they are those 3 to 5.5 Å from the metal, which screens them more than it would a thick film, and so unevenly that this zero is uncertain by a few tenths of an eV. A shift's initial-state part is that of the core's Kohn–Sham level in the ground state, and its final-state part is the rest, which comes from how the hole is screened. Each binding energy is calculated as a difference from the same line in a gas, and put on an absolute scale by the measured O 1s at 539.9 eV in H₂O (as given in Huang, J. Chem. Theory Comput., 20, 7990, 2024). A shift uses no measured value. Bader charges are our DFT code's, in r²SCAN, without the hole. Atoms keep their numbers in the clean stack. A depth counts from the plane that divides two layers, which an interface's own atoms can lie on either side of.", "mean_lines": [{"line": "O 1s", "layer": "orthorhombic Hf₀.₅Zr₀.₅O₂", "inner_atoms": 48, "of_which_a_hole_counts_in_the_mean": 2, "shift_eV": "the zero", "O 1s binding energy from the Fermi level, eV": {"r²SCAN": 531.57, "LAK": 531.51, "PBEsol": 531.63}, "standard_deviation_of_their_initial_state_shifts_in_PBEsol_eV": 0.22, "part of the line that is screening by the other layers, in the continuum model, eV": -0.34}], "atoms_with_a_hole": [{"atom": "O143", "place": "1.1 Å outside the electrode's outer plane at interface 1", "bonds_angstrom": {"Ti132": 1.99, "Zr153": 2.031, "Ti129": 2.111, "Ti128": 2.134}, "bader_charge": -1.39, "O 1s shift, eV": {"r²SCAN": -0.49, "LAK": -0.5, "PBEsol": -0.43}, "parts_of_PBEsol's_shift_eV": {"initial_state": 0.04, "final_state": -0.47}, "O 1s binding energy from the Fermi level, eV": {"r²SCAN": 531.08, "LAK": 531.01, "PBEsol": 531.2}}, {"atom": "O147", "place": "1.3 Å outside the electrode's outer plane at interface 1", "bonds_angstrom": {"Ti136": 2.178, "Ti132": 2.188, "Ti133": 2.253, "Zr157": 2.261, "Zr160": 2.274}, "bader_charge": -1.44, "O 1s shift, eV": {"r²SCAN": -0.12, "LAK": -0.12, "PBEsol": -0.09}, "parts_of_PBEsol's_shift_eV": {"initial_state": 0.45, "final_state": -0.54}, "O 1s binding energy from the Fermi level, eV": {"r²SCAN": 531.45, "LAK": 531.39, "PBEsol": 531.54}}, {"atom": "O173", "place": "3.6 Å into the orthorhombic Hf₀.₅Zr₀.₅O₂ from the electrode's outer plane at interface 1", "bonds_angstrom": {"Zr157": 2.133, "Hf197": 2.151, "Zr164": 2.201, "Hf196": 2.234}, "bader_charge": -1.39}, {"atom": "O324", "place": "3.6 Å into the orthorhombic Hf₀.₅Zr₀.₅O₂ from the electrode's outer plane at interface 2", "bonds_angstrom": {"Hf336": 1.989, "Hf333": 2.099, "Zr300": 2.135}, "bond_angles_degrees": [114, 114, 129], "bader_charge": -1.36, "O 1s shift, eV": {"r²SCAN": -0.06, "LAK": -0.04, "PBEsol": -0.08}, "parts_of_PBEsol's_shift_eV": {"initial_state": -0.06, "final_state": -0.02}, "O 1s binding energy from the Fermi level, eV": {"r²SCAN": 531.51, "LAK": 531.47, "PBEsol": 531.55}, "its_gain_of_electrons_with_the_hole_in_r²SCAN": 0.0}, {"atom": "O331", "place": "3.5 Å into the orthorhombic Hf₀.₅Zr₀.₅O₂ from the electrode's outer plane at interface 2", "bonds_angstrom": {"Hf342": 2.019, "Hf344": 2.066, "Zr307": 2.141}, "bond_angles_degrees": [107, 125, 128], "bader_charge": -1.35, "O 1s shift, eV": {"r²SCAN": -0.28, "LAK": -0.27, "PBEsol": -0.28}, "parts_of_PBEsol's_shift_eV": {"initial_state": -0.3, "final_state": 0.02}, "O 1s binding energy from the Fermi level, eV": {"r²SCAN": 531.28, "LAK": 531.24, "PBEsol": 531.35}, "its_gain_of_electrons_with_the_hole_in_r²SCAN": 0.0}, {"atom": "O348", "place": "1.3 Å outside the electrode's outer plane at interface 2", "bonds_angstrom": {"Hf336": 2.127, "Ti11": 2.172, "Ti10": 2.189, "Ti15": 2.195, "Hf334": 2.625}, "bader_charge": -1.47, "O 1s shift, eV": {"r²SCAN": -0.14, "LAK": -0.11, "PBEsol": -0.13}, "parts_of_PBEsol's_shift_eV": {"initial_state": 0.41, "final_state": -0.54}, "O 1s binding energy from the Fermi level, eV": {"r²SCAN": 531.43, "LAK": 531.4, "PBEsol": 531.49}}], "agreement_of_the_functionals_on_those_shifts": {"margin": 0.1, "all methods": {"on_each_atom's_sign": {"agree": 3, "disagree": 0, "too_close_to_tell": 2}, "on_each_pair's_order": {"agree": 7, "disagree": 0, "too_close_to_tell": 3}}, "LAK against r²SCAN": {"on_each_atom's_sign": {"agree": 4, "disagree": 0, "too_close_to_tell": 1}, "on_each_pair's_order": {"agree": 7, "disagree": 0, "too_close_to_tell": 3}, "mean_difference": 0.01, "mean_absolute_difference_as_percent_of_the_mean_size": 6.4, "mean_absolute_difference_in_changes_between_atoms_as_percent_of_their_mean_size": 9.8}, "PBEsol against r²SCAN": {"on_each_atom's_sign": {"agree": 3, "disagree": 0, "too_close_to_tell": 2}, "on_each_pair's_order": {"agree": 7, "disagree": 0, "too_close_to_tell": 3}, "mean_difference": 0.016, "mean_absolute_difference_as_percent_of_the_mean_size": 11.0, "mean_absolute_difference_in_changes_between_atoms_as_percent_of_their_mean_size": 18.6}}, "PBEsol's initial-state shifts of all the O atoms, with no hole": [{"layer": "orthorhombic Hf₀.₅Zr₀.₅O₂", "bonded_to": "three Ti and two Hf", "atoms": 9, "mean_eV": 0.42, "range_eV": [0.36, 0.53]}, {"layer": "orthorhombic Hf₀.₅Zr₀.₅O₂", "bonded_to": "two Hf and one Zr", "atoms": 26, "mean_eV": -0.33, "range_eV": [-0.5, -0.06]}, {"layer": "orthorhombic Hf₀.₅Zr₀.₅O₂", "bonded_to": "two Hf and two Zr", "atoms": 70, "mean_eV": 0.07, "range_eV": [-0.22, 0.47]}, {"layer": "orthorhombic Hf₀.₅Zr₀.₅O₂", "bonded_to": "three Ti and one Hf", "atoms": 3, "mean_eV": 0.14, "range_eV": [0.12, 0.16]}, {"layer": "orthorhombic Hf₀.₅Zr₀.₅O₂", "bonded_to": "two Zr and one Hf", "atoms": 24, "mean_eV": -0.38, "range_eV": [-0.54, -0.22]}, {"layer": "orthorhombic Hf₀.₅Zr₀.₅O₂", "bonded_to": "three Ti and one Zr", "atoms": 3, "mean_eV": 0.04, "range_eV": [-0.04, 0.1]}, {"layer": "orthorhombic Hf₀.₅Zr₀.₅O₂", "bonded_to": "three Ti and two Zr", "atoms": 9, "mean_eV": 0.44, "range_eV": [0.3, 0.62]}], "median minutes for one hole on 32 CPUs, with each functional starting from the last one's orbitals": {"PBEsol": 23.8, "r²SCAN": 18.3, "LAK": 27.3}, "run_times": ["single points of the ground state in VASP, in PBEsol, then r²SCAN, then LAK (356 atoms): 5,286 s on 32 vCPUs (AMD EPYC).", "single points with a core hole in VASP, in PBEsol, then r²SCAN, then LAK, 6 runs (356 atoms): 3,448 to 4,777 s each on 32 vCPUs (AMD EPYC, Intel Xeon)."]}